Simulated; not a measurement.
{"formula": "CdZnS2", "space_group": "Pmc2_1", "property": "point defect", "of": {"defect": "F on S's site", "site": ["S", "2b", 0.5, 0.3533, 0.8548]}, "method": {"name": "HSE06 supercell at one k-point, with the atoms held where r²SCAN left them after a search in PBEsol, and corrected for its size", "program": "VASP 6.6.1, with our DFT code for the band gap and the permittivities, and pydefect 0.10.1 for the correction", "known_error": "Twenty donors' levels were 0.13 eV from measured ones on average, but the eight deeper than 0.1 eV were 0.3 off and the worst 1.2."}, "notes": ["Only the nearest neighbours are listed, so longer bonds may be left out.", "The remaining notes are on the crystal's structure and ground state.", "The gap in r²SCAN is typically 20 to 30% too narrow, by our tests."], "caution": "Some of these results are doubtful; see the notes after them.", "structure": {"cell": {"a": 3.951, "b": 6.937, "c": 6.516}, "sites": [["Cd", "2a", 0, 0.1718, 0], ["Zn", "2b", 0.5, 0.338, 0.4961], ["S", "2a", 0, 0.1803, 0.3903], ["S", "2b", 0.5, 0.3533, 0.8548]], "relaxed_in": "r²SCAN", "starting_structure": "a calculated one from the Alexandria database"}, "values": {"host_band_gap_eV": 2.62, "stable_charges": null, "transition_levels": [{"charges": "+1/-1", "above_valence_band_eV": null, "below_conduction_band_eV": null}]}, "ground_state": {"method": "r²SCAN", "program": "our DFT code", "energy_above_hull_meV_per_atom": 13, "magnetic_order": "none"}, "notes_on_the_results": {"notes": ["Charges from +1 to −1 were calculated, in a supercell of 48 atoms whose images lie 9.5 Å apart. There, at one mean-value k-point, away from Γ, VASP relaxed 13 defect structures with PBEsol, and then, with r²SCAN, the best at each charge that the defect held. A relaxation stops, often at its first step in the second functional, once it is predicted to gain under 4 meV more in the first or 8 meV in the second, and that gain is counted. One that runs out of steps may have up to 50 meV left. The size correction (after Kumagai and Oba) uses a static permittivity of 8.6 to 9.1 by axis. Of two sites it is on the one that is lowest at a charge of +1, by 0.17 eV in PBEsol. Its other charges were started only there, and on another site its levels may differ.", "VASP then ran HSE06 on four of the defect's structures and on the perfect cell, with the atoms held. Those are the states that were stable in r²SCAN or might become so, and the hybrid hasn't tested any other charge. The valence-band top is the perfect cell's highest level, moved by r²SCAN's step from its k-point to the true top, and the gap of 2.6 eV is HSE06's by our DFT code.", "As the Fermi level rises through the gap, the defect's charge seems to go from +1 to −1. (+1/−1) isn't settled: at a charge of 0, the study in r²SCAN, with self-interaction taken out, traps its electron, and the hybrid binds it less than that study does, and by under 0.6 eV if at all, on a structure from that study. Whatever that state's energy, the charges +1 and −1 cross 2.15 eV above the valence-band top and 0.46 eV below the conduction-band bottom, so the donor level is at least that deep. The charge of −1 may not be stable at all, since the state at a charge of 0 may lie lower.", "Counting from the valence-band top, the study from r²SCAN's energies, in the same gap, has (+1/0) at 2.01 eV; (0/−1) at 2.05 eV. That study's energy at a charge of 0 isn't plain r²SCAN's, whose self-interaction tends to spread a carrier. The trapped electron's energy is taken from its orbital, as calculated in the same structure without that carrier. Not all of that study's levels are settled.", "At a charge of +1, it has 1 Zn at 2.12 Å and 2 Cd at 2.37 Å, where S had 2 Zn at 2.34 Å and 2 Cd at 2.53 Å (of which 1 Zn is now 3.46 Å away), and lies 0.6 Å off the site. At a charge of −1, it has 2 Zn at 2.01 Å, where S had 2 Zn at 2.34 Å and 2 Cd at 2.53 Å (of which 2 Cd are now 2.87 Å away), and lies 1.1 Å off the site.", "With self-interaction taken out, the study in r²SCAN traps an electron 0.61 eV from the conduction-band bottom, at a charge of 0. Methods can differ by half an eV or more on such a carrier, even on one structure.", "These further numbers aren't settled. A state at a charge of 0 isn't counted, since a carrier is bound less than in r²SCAN with its self-interaction taken out. If it is counted, then by HSE06's own states, at +1, 0 and −1, the metastable (+1/0) lies 0.29 eV below the conduction-band bottom.", "HSE06 often makes so wide a gap too narrow, by a few tenths of an eV or, in the widest, by over 2 eV, so levels may lie further from one edge or both than is given, and one just inside the true gap may be missed.", "Another form of this crystal is 5 meV per atom lower, so this one may be unstable to a distortion that this supercell can't hold."]}, "run_times": {"this_property": ["Our DFT code, r²SCAN single point (8 atoms, 54 k-points): 10 s on 4 vCPUs (AMD EPYC).", "Our DFT code, HSE06 single point (8 atoms, 54 k-points): 39 s on 16 vCPUs (AMD EPYC).", "Our DFT code, r²SCAN single point with band energies (8 atoms, 108 k-points, bands at 4 k-points): 12 s on 4 vCPUs (AMD EPYC).", "Our DFT code, r²SCAN DFPT Γ-point phonons, permittivity and Born charges with their ground state (8 atoms, 90 k-points, further k-points of its own for the field's response): 36 s on 16 vCPUs (AMD EPYC).", "pydefect, finite-size charge corrections, 16 runs: 2 to 3 s each on 4 vCPUs (Intel Xeon), summing to 33 s.", "Its runs, timed or not, include those on the perfect crystal, and the semilocal search for the defect's structures."]}}